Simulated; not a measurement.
{"formula": "La2Rh2AsPO2", "space_group": "P4mm", "property": "orbital make-up of the electronic states", "method": {"name": "r²SCAN, with Löwdin's projections of the states", "program": "our DFT code", "known_error": "In our tests on 61 crystals, our DFT code and VASP agreed within 0.05 eV on a centre and 1 point on a share nine times in ten, but another choice of orbitals often changes a share by 10 to 60% of itself, and typically moves a centre by 0.1 eV, or by 0.3 for an early metal's d and 0.7 for a metal's p."}, "notes": ["Our DFT code projects the states on free atoms' orbitals, made orthogonal by Löwdin's method, and our own script averages over energy, so counts and shares are approximate.", "A shell's centre is the mean energy of the middle 80% of its filled states, over all its element's atoms, and its marks are the means around their 10% and 90% points. Its count includes its share of the bonds, so a formally empty shell has one too.", "What a shell has below the lowest energy that is counted, as in the 2s bands of N, O and F, is left out, so its count can be short.", "Energies are from the Fermi level, and states are counted down to −12 eV, or −17 for As 4s. A shell may have gaps between its marks, so its centre is a mean and needn't be a level. Weight in a distant band can pull a mark far out, and the centre too.", "Densities of states are of both spins, and are converged to about 5%, except beside narrow peaks and in dips. Those at the Fermi level are averaged over about 0.1 eV, so beside a steep edge they take in its tail.", "The rest of the states lies in shells that aren't named, such as most elements' outer s, or in no orbital, as between the atoms. Most metals' empty p shells aren't projected on, so their neighbours' counts and shares take in part of that weight.", "The d shell of La is wide enough to take in part of the neighbours' states, so its weight in the filled states and at the Fermi level can be too high.", "The f shell of La is empty in the free atom, so its count is mixed in from other states, and its weight in the filled states and at the Fermi level depends much on the projection."], "caution": "The crystal's structure or ground state is in some doubt; see the notes after the results.", "structure": {"cell": {"a": 4.08, "c": 8.586}, "sites": [["La", "1a", 0, 0, 0], ["La", "1b", 0.5, 0.5, 0.284], ["Rh", "2c", 0.5, 0, 0.6535], ["As", "1a", 0, 0, 0.4927], ["P", "1b", 0.5, 0.5, 0.785], ["O", "2c", 0.5, 0, 0.1424]], "relaxed_in": "r²SCAN", "starting_structure": "a calculated one from the Open Quantum Materials Database"}, "values": {"filled_shells": {"La 5d": {"electrons_per_atom": 1.4, "centre_eV": -4.46, "lower_mark_eV": -5.7, "upper_mark_eV": -1.8}, "La 4f": {"electrons_per_atom": 0.2, "centre_eV": -3.62, "lower_mark_eV": -4.9, "upper_mark_eV": -1.0}, "Rh 4d": {"electrons_per_atom": 8.2, "centre_eV": -3.55, "lower_mark_eV": -5.8, "upper_mark_eV": -1.6}, "As 4s": {"electrons_per_atom": 1.6, "centre_eV": -12.16, "lower_mark_eV": -12.7, "upper_mark_eV": -7.9}, "As 4p": {"electrons_per_atom": 3.5, "centre_eV": -4.23, "lower_mark_eV": -6.0, "upper_mark_eV": -1.2}, "P 3p": {"electrons_per_atom": 3.5, "centre_eV": -4.62, "lower_mark_eV": -6.3, "upper_mark_eV": -1.5}, "O 2p": {"electrons_per_atom": 4.7, "centre_eV": -4.32, "lower_mark_eV": -5.2, "upper_mark_eV": -3.4}}, "states_at_the_fermi_level_per_eV_per_atom": 0.36, "mean_states_per_eV_per_atom_in_ranges_from_the_fermi_level": {"−1.5 to 0 eV": 0.21, "−0.3 to 0 eV": 0.36, "0 to 0.3 eV": 0.42, "0 to 1.5 eV": 0.46}, "shares_at_the_fermi_level_percent": {"Rh 4d": 50, "As 4p": 15, "P 3p": 13, "La 5d": 10, "La 4f": 3, "O 2p": 2, "the rest": 7}, "states_at_the_fermi_level_per_eV_per_atom_of_its_element": {"La 5d": 0.14, "La 4f": 0.046, "Rh 4d": 0.71, "As 4s": 0.005, "As 4p": 0.42, "P 3p": 0.38, "O 2p": 0.028}}, "ground_state": {"method": "r²SCAN", "program": "our DFT code", "energy_above_hull_meV_per_atom": 0, "magnetic_order": "ferromagnetic", "kind_of_order_is_decided_in_this_method": false}, "notes_on_the_results": {"notes": ["Within 1.5 eV of the Fermi level the density of states, per eV and atom and averaged over about 0.1 eV, is highest (0.64) at +0.95 eV. It stays above half of that from −0.23 to +1.18 eV. Within 1.5 eV of the Fermi level it is lowest (0.11) at −0.85 eV.", "The remaining notes are on the crystal's structure and ground state.", "The magnetic order is undecided, since the lowest states are too close to rank with confidence. DFT often gives a metal weak moments that the real one lacks, so this one's may not be real."]}, "run_times": {"this_property": ["Our DFT code, r²SCAN single point with density of states (8 atoms, 324 k-points, 2,048-point k-mesh for the density of states, spin-polarised): 50 s on 16 vCPUs (AMD EPYC)."]}}